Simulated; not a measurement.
{"formula": "Hf2IrAu", "space_group": "P4/mmm", "property": "orbital make-up of the electronic states", "method": {"name": "r²SCAN, with Löwdin's projections of the states", "program": "our DFT code", "known_error": "In our tests on 61 crystals, our DFT code and VASP agreed within 0.05 eV on a centre and 1 point on a share nine times in ten, but another choice of orbitals often changes a share by 10 to 60% of itself, and typically moves a centre by 0.1 eV, or by 0.3 for an early metal's d and 0.7 for a metal's p."}, "notes": ["Our DFT code projects the states on free atoms' orbitals, made orthogonal by Löwdin's method, and our own script averages over energy, so counts and shares are approximate.", "A shell's centre is the mean energy of the middle 80% of its filled states, over all its element's atoms, and its marks are the means around their 10% and 90% points. Its count includes its share of the bonds, so a formally empty shell has one too.", "Energies are from the Fermi level, and states are counted down to −12 eV, or −17 for Hf 5d. A shell may have gaps between its marks, so its centre is a mean and needn't be a level. Weight in a distant band can pull a mark far out, and the centre too.", "Densities of states are of both spins, and are converged to about 5%, except beside narrow peaks and in dips. Those at the Fermi level are averaged over about 0.1 eV, so beside a steep edge they take in its tail.", "The rest of the states lies in shells that aren't named, such as most elements' outer s, or in no orbital, as between the atoms. Most metals' empty p shells aren't projected on, so their neighbours' counts and shares take in part of that weight.", "These states are calculated without spin–orbit coupling, which would split Au 5d, Hf 5d and Ir 5d."], "structure": {"cell": {"a": 3.214, "c": 7.119}, "sites": [["Hf", "2g", 0, 0, 0.2345], ["Ir", "1c", 0.5, 0.5, 0], ["Au", "1d", 0.5, 0.5, 0.5]], "relaxed_in": "r²SCAN", "starting_structure": "a calculated one from the Alexandria database"}, "values": {"filled_shells": {"Hf 5d": {"electrons_per_atom": 3.0, "centre_eV": -3.18, "lower_mark_eV": -6.2, "upper_mark_eV": -0.4}, "Ir 5d": {"electrons_per_atom": 7.9, "centre_eV": -3.69, "lower_mark_eV": -5.3, "upper_mark_eV": -1.8}, "Au 5d": {"electrons_per_atom": 9.5, "centre_eV": -5.46, "lower_mark_eV": -6.5, "upper_mark_eV": -3.8}}, "states_at_the_fermi_level_per_eV_per_atom": 0.7, "mean_states_per_eV_per_atom_in_ranges_from_the_fermi_level": {"−1.5 to 0 eV": 0.57, "−0.3 to 0 eV": 0.76, "0 to 0.3 eV": 0.72, "0 to 1.5 eV": 0.9}, "shares_at_the_fermi_level_percent": {"Hf 5d": 59, "Ir 5d": 24, "Au 5d": 4, "the rest": 13}, "states_at_the_fermi_level_per_eV_per_atom_of_its_element": {"Hf 5d": 0.81, "Ir 5d": 0.68, "Au 5d": 0.12}}, "ground_state": {"method": "r²SCAN", "program": "our DFT code", "energy_above_hull_meV_per_atom": 115, "magnetic_order": "none"}, "notes_on_the_results": {"notes": ["Within 1.5 eV of the Fermi level the density of states, per eV and atom and averaged over about 0.1 eV, is highest (1.23) at +0.60 eV. Within 1.5 eV of the Fermi level it is lowest (0.29) at the lower end of that range."]}, "run_times": {"this_property": ["Our DFT code, r²SCAN single point with density of states (4 atoms, 605 k-points, 3,600-point k-mesh for the density of states): 35 s on 4 vCPUs (Intel Xeon)."]}}